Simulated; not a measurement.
{"formula": "MnCoGa2", "space_group": "P4/mmm", "property": "relaxed structure and formation energy", "method": {"name": "r²SCAN", "program": "dft", "known_error": "On magnetic metals in our tests, it missed measured formation enthalpies by 0.08 eV per atom and volumes by 2% on average. Its competing phases and elements may have used any of our builds. Put on one zero, their energies agreed within 0.13 meV per atom in nine of ten, but about one magnetic run in fifty ended in another state."}, "notes": ["A learned potential took the relaxation's first steps, and DFT finished it. No distortion of lower symmetry was looked for, except any that an order of spins or orbitals brings, so the crystal may be unstable against one.", "The hull is built from a list of measured and predicted phases of these elements, in the same method. Most of those were relaxed by a learned potential and then loosely by DFT, which in a few left the potential's cell as it was.", "In our tests the cohesive energies of 22 transition metals missed by 0.4 eV per atom on average, and a compound carries its elements' errors in proportion.", "The states at the Fermi level are averaged over about 0.1 eV.", "The formation energy is relative to antiferromagnetic δ-Mn (lower in r²SCAN than its usual form), ferromagnetic fcc Co (lower in r²SCAN than its usual form) and α-Ga.", "r²SCAN puts the magnetic metals Cr, Fe and Co too low in energy beside many of their compounds, so one that has been made can seem unstable, most of all where that element is among its competing phases. In our tests, the formation energies of CoSb, Co₂P, Zr₂Co, HfCo₂, FeGe, FeSi and Cr₃Si lay about 0.1 to 0.2 eV per atom above measured ones, but those of Pt's alloys with Cr or Fe (CrPt₃, FePt, FePt₃ and Fe₃Pt) lay about as far below.", "r²SCAN can give a metal moments that are too large, or that the real one lacks, and can choose the wrong order."], "caution": "Some of these results are doubtful; see the notes after them.", "values": {"formation_energy_eV_per_atom": -0.193, "energy_above_hull_meV_per_atom": 41, "cohesive_energy_eV_per_atom": 3.6, "band_gap_eV": 0.0, "states_at_fermi_level_per_eV_per_atom": 0.29, "unenhanced_sommerfeld_coefficient_mJ_per_K2_per_mol_of_atoms": 0.69, "density_g_per_cm3": 8.05, "volume_Å3_per_atom": 13.06, "magnetic_order": "antiferromagnetic", "kind_of_order_is_decided_in_this_method": true, "net_moment_μB_per_formula_unit": 0.0, "dimensions_of_bonding": 3, "is_polar": false, "nearest_neighbours_Å": {"Co–Ga": 2.62, "Mn–Ga": 2.62}, "neighbours": {"Mn": "8 Ga at 2.62 Å and 4 Co at 2.69 Å [cuboctahedron]", "Co": "8 Ga at 2.62 Å and 4 Mn at 2.69 Å [cuboctahedron]", "Ga": "4 Mn at 2.62 Å, 4 Co at 2.62 Å and 4 Ga at 2.69 Å [cuboctahedron]"}, "shortest_distances_of_other_pairs_Å": {"Mn–Mn": 3.62, "Co–Co": 3.62}, "lowest_mixture_of_other_formulas": [{"formula": "CoGa2", "space_group": "P4/mmm", "share_of_atoms": 0.5, "formation_energy_eV_per_atom": -0.204, "structure_is_by_analogy": true}, {"formula": "Mn2CoGa", "space_group": "Cmcm", "share_of_atoms": 0.333, "formation_energy_eV_per_atom": -0.277, "structure_is_from": "our own calculations"}, {"formula": "MnGa", "space_group": "P4/mmm", "share_of_atoms": 0.167, "formation_energy_eV_per_atom": -0.236, "structure_is_from": "the Materials Project"}], "energy_above_that_mixture_meV_per_atom": 41}, "measured": ["Measured on CoMnGa2 (Fm-3m): saturation moment per atom 0.335 μB (5 K, magnetometry).", "Measured on MnGa2Co (Fm-3m): volume 12.47 Å³/atom (diffraction)."], "structure": {"cell": {"a": 3.798, "c": 3.623}, "sites": [["Mn", "1a", 0, 0, 0], ["Co", "1c", 0.5, 0.5, 0], ["Ga", "2e", 0, 0.5, 0.5]], "relaxed_in": "r²SCAN", "before_relaxation": {"source": "a calculated one from the Alexandria database", "space_group": "P4/mmm", "cell": {"a": 4.176, "c": 2.868}, "sites": [["Mn", "1a", 0, 0, 0], ["Co", "1c", 0.5, 0.5, 0], ["Ga", "2e", 0, 0.5, 0.5]]}}, "notes_on_the_results": {"notes": ["The crystal's relaxation moved far from the starting structure.", "Another structure of this formula, one from Alexandria in space group P4/mmm too but with its atoms arranged differently, lies 8 meV per atom above the crystal.", "Its electrons could fill whole bands, but these overlap the next by at least 1.25 eV."]}, "run_times": {"relaxation_and_ground_state": ["The learned potential PET-OMat, first guess at the structure, which DFT may not use (4 atoms): 11 s on 4 vCPUs (AMD EPYC).", "r²SCAN single point, 27 runs (spin-polarised): from 6 s (4 atoms, 180 k-points) to 21 s (8 atoms, 810 k-points) on 4 vCPUs (AMD EPYC), summing to 5.3 min.", "r²SCAN single point, 2 runs (16 atoms, 256 k-points, spin-polarised, light settings): 10 to 12 s each on 16 vCPUs (AMD EPYC).", "r²SCAN relaxation (4 atoms, 784 k-points, spin-polarised, 11 steps): 2.4 min on 4 vCPUs (AMD EPYC).", "r²SCAN relaxation, 4 runs (4 atoms, spin-polarised): from 15 s (700 k-points, 5 steps) to 33 s (686 k-points, 13 steps) on 4 vCPUs (AMD EPYC), summing to 89 s.", "r²SCAN relaxation, 7 runs (spin-polarised): from 6 s (8 atoms, 384 k-points, 2 steps) to 18 s (4 atoms, 3,888 k-points, 5 steps) on 16 vCPUs (AMD EPYC), summing to 96 s.", "r²SCAN single point with band energies (8 atoms, 810 k-points, bands at 205 k-points, spin-polarised): 11 s on 16 vCPUs (AMD EPYC).", "Together these used 72 vCPU-minutes."]}}